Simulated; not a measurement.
{"formula": "NaBS2", "space_group": "R-3c", "property": "point defect", "of": {"defect": "Gd on Na's site"}, "method": {"name": "r²SCAN supercell at one k-point, searched from several starting structures in PBEsol, corrected for its size, and set against HSE06's band edges, with the 4f electrons of Gd held in the core, as many as Gd³⁺ has", "program": "VASP 6.6.1, with our DFT code for the band edges and the permittivity, and pydefect 0.10.1 for the correction", "known_error": "This sort of defect wasn't checked systematically, but donors' levels deeper than 0.1 eV were 0.4 eV from measured ones on average, and anion vacancies' 0.6 eV; any level at which the 4f shell of Gd gains or loses an electron is missing, and so is any charge that needs one; formation energies were 0.5 eV off for Schottky and Frenkel pairs, nearly all in halides, and a like calculation of neutral oxygen vacancies was 0.8 eV off."}, "notes": ["Charges from +2 to −2 were calculated, in a supercell of 48 atoms whose images lie 10.0 Å apart. There, at one mean-value k-point, away from Γ, VASP relaxed 20 defect structures with PBEsol, and then, with r²SCAN, the best at each charge that the defect held. A relaxation stops, often at its first step in the second functional, once it is predicted to gain under 4 meV more in the first or 8 meV in the second, and that gain is counted. One that runs out of steps may have up to 50 meV left. The size correction (after Kumagai and Oba) uses a static permittivity of 7.4 to 9.5 by axis.", "Only the nearest neighbours are listed, so longer bonds may be left out.", "The remaining notes are on the crystal's structure and ground state.", "The gap in r²SCAN is typically 20 to 30% too narrow, by our tests."], "caution": "Some of these results are doubtful; see the notes after them.", "structure": {"cell": {"a": 15.09, "c": 7.475}, "sites": [["Na", "18e", 0.4624, 0, 0.25], ["B", "18e", 0.1182, 0, 0.25], ["S", "18e", 0.2354, 0, 0.25], ["S", "18e", 0.8764, 0, 0.25]], "relaxed_in": "r²SCAN", "starting_structure": "a measured one from the Crystallography Open Database"}, "values": {"stable_charges": null, "transition_levels": null, "formation_energy_with_fermi_level_at_valence_band_top_eV": null, "formation_energy_with_fermi_level_in_mid_gap_eV": null}, "ground_state": {"method": "r²SCAN", "program": "our DFT code", "energy_above_hull_meV_per_atom": 3, "magnetic_order": "none"}, "notes_on_the_results": {"notes": ["The band edges are HSE06's, by our DFT code, 3.5 eV apart. Aligned by the mean electrostatic potential, HSE06's valence-band top lies 0.42 eV below r²SCAN's, and its conduction-band bottom 0.21 eV above r²SCAN's, whose gap is 2.87 eV with the supercell's settings. Unless it is said below, a deep level stays put while those edges move, so its depth changes by that edge's shift.", "The defect's levels aren't settled, since at a charge of −2 the whole cell rearranged. Started from the same rearrangement, the perfect supercell gains nothing that matters in PBEsol, so the rearrangement is the defect's own, and reaches too far for this cell.", "The study goes on without counting those runs of the defect, so none of the numbers below is settled. That leaves no calculated state at a charge of −2, though one there may be stable. It may lie far lower, so any formation energy below may be far too high, and any charge beyond those that were calculated is a guess. As the Fermi level rises through the gap, the defect's charge goes from +2 to 0. (+2/0) lies 1.80 eV above the valence-band top and 1.69 eV below the conduction-band bottom. It takes more than one electron at once (negative U), and there the charge +1 lies 0.32 eV higher with its electron self-trapped (and its self-interaction taken out).", "At a charge of +2, it has 7 S at 2.75 to 3.23 Å and 2 B at 3.32 Å, where Na had 7 S at 2.95 to 3.43 Å and 2 B at 3.40 Å. At a charge of 0, it has 6 S at 2.59 to 3.50 Å and 2 B at 3.11 to 3.31 Å, where Na had 7 S at 2.95 to 3.43 Å and 2 B at 3.40 Å (of which 1 S is now 3.27 Å away), and lies 0.3 Å off the site, and 2 B atoms have moved 1.0 to 1.4 Å off their sites.", "Formation energy, not settled: 2.44 eV with the Fermi level in mid-gap (−1.05 eV at the valence-band top and 2.55 eV at the conduction-band bottom), under the conditions of growth that favour the defect most, with chemical potentials, counted from the elements at 0 K, of −5.10 eV for Gd and −1.74 eV for Na, in equilibrium with solid Na₃BS₃ from the Materials Project, solid Na₃B₅S₉ from the Materials Project, solid Na₄B₉S₉ (structure by analogy) and solid NaGdS₂ from the Materials Project. Where the energy is below zero, the defect would form until it had moved the Fermi level. These energies put the crystal 3 meV per atom above its competing phases of other formulas, which is within the functional's error, so it is taken as level with them, which narrows the chemical potentials' range or fixes them.", "At a charge of +1 the defect can capture a hole from the valence-band top, which frees 2.13 eV. Its luminescence isn't settled, since its levels aren't, so these numbers are only for information. The atoms then move, by 4.6 amu^½ Å in mass-weighted distance, and give 0.84 eV to phonons, so the emission peaks at 1.29 eV. Of that relaxation, 0.25 eV is the correction for the cell's size, mostly for the ions' polarisation beyond it. The motion and its forces are only those within the cell. By the forces that set off that motion, the phonons' mean energy is 48 meV, and so the Huang–Rhys factor is 18. That makes the band 0.47 eV wide at half its height in the cold, and 0.55 eV at 300 K. The two states' parabolas cross 0.49 eV up, which is the classical barrier to capture without light. Any error in HSE06's gap passes into these energies. This capture is at the level (+2/+1), 2.13 eV above the valence-band top and 1.37 eV below the conduction-band bottom. That isn't among the levels above, since the state at a charge of +1 misses being stable by 0.32 eV where it comes nearest. In that state the electron traps itself. 28% of its orbital is on one Gd, with 24% on one B and 10% on one S nearby. The Gd's 7 bonds to S, of 2.75 to 3.23 Å, change by between −0.09 and +0.18 Å. The Gd moves 0.22 Å relative to those neighbours.", "At a charge of 0 and −2 at least one starting structure didn't settle, or rearranged the whole cell, and is left out. The 4f electrons of Gd are held in the core, so any band edge, level or trapping that they would bring is left out. At a charge of −1, r²SCAN's own state would be stable. It is left out, since this method can't put a further electron's energy on the same footing as the trapped first one's, so the defect may well turn negative.", "These further numbers aren't settled. A state at a charge of −2 isn't counted, since the whole cell rearranged. If it is counted, then by r²SCAN's own states, at +2, +1, 0, −1 and −2, without the trapped one, (0/−2) lies 0.57 eV below the conduction-band bottom."]}, "run_times": {"this_property": ["Our DFT code, r²SCAN single point (24 atoms, 3×3×3 k-mesh): 10 s on 4 vCPUs (Intel Xeon).", "Our DFT code, HSE06 single point with band energies (24 atoms, 3×3×3 k-mesh, bands at 2 k-points): 94 s on 16 vCPUs (Intel Xeon).", "Our DFT code, r²SCAN single point with band energies (24 atoms, 54 k-points, bands at 4 k-points): 15 s on 4 vCPUs (Intel Xeon).", "Our DFT code, r²SCAN DFPT Γ-point phonons, permittivity and Born charges with their ground state (24 atoms, 32 k-points, further k-points of its own for the field's response): 1.8 min on 16 vCPUs (Intel Xeon).", "pydefect, finite-size charge corrections, 26 runs: 2 to 3 s each on 4 vCPUs, summing to 72 s.", "Its runs, timed or not, include those on the perfect crystal, and any on an element, but not those behind its hull of competing phases."]}}